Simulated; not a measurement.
{"formula": "InSe3", "space_group": "P1", "property": "lattice thermal conductivity", "of": {"temperature_K": 300}, "method": {"name": "the phonons' Boltzmann equation with three-phonon, four-phonon and isotope scattering, and wave-like tunnelling between branches, on forces from r²SCAN+rVV10", "program": "The DFT code, phono3py 4.13 and FourPhonon 1.3, with our own scripts for the force constants", "known_error": "In our test of r²SCAN+rVV10 near 300 K on 14 crystals of layers or chains, and none of molecules, it was typically a factor of 1.4 from the measured value, and mostly too high."}, "notes": ["The conductivity is a mean over directions, for the perfect lattice as it is at 0 K, whether or not that survives to this temperature.", "The force constants were fitted to the forces in 296 randomly displaced supercells, with Born charges found by perturbation theory with r²SCAN.", "Across weak bonds the value is the least sure: in three layered crystals, other random supercells moved it by 11 to 24%, and the ratio of the best direction to the worst by up to 37%.", "The strongest bonds set the cubic forces' share, which says little of a loosely held atom.", "The carriers' medians are weighted by the heat that each mode carries, and that of the free path needn't be the product of the other two. These medians follow whichever modes still carry the heat, so more scattering can raise them.", "The carriers' speed along a direction is only its part that way, and the figures that name no direction are of the mean.", "Branches are counted from the lowest at each wavevector.", "The phonons' mesh has 1,309 wavevectors, and a listed mode's share of the heat is that of all its equivalent wavevectors together. The modes nearest Γ also stand for the longer waves that the mesh misses, so their shares, and those of the lowest frequencies, depend on the mesh.", "Tunnelling between branches is in the conductivity, and is left out of the shares of the heat and of the medians.", "An element's sites are numbered in the order in which the structure lists them.", "Wavevectors q are in the reciprocal axes of the conventional cell."], "caution": "Some of these results are doubtful; see the notes after them.", "values": {"conductivity_W_per_m_K": 1.1, "conductivity_by_axis_W_per_m_K": {"a": 2.0, "b": 0.6, "c": 0.87}, "principal_conductivities_W_per_m_K": [0.51, 0.83, 2.0], "isotopically_pure_conductivity_W_per_m_K": 1.1, "conductivity_in_100_nm_grains_W_per_m_K": 0.92, "conductivity_by_axis_within_one_100_nm_grain_W_per_m_K": {"a": 1.7, "b": 0.5, "c": 0.65}, "frequency_below_which_heat_is_carried_in_100_nm_grains_cm-1": {"50%": 30, "90%": 79}, "percent_of_heat_by_the_lowest_three_branches_in_100_nm_grains": 64, "lattice_thermal_diffusivity_mm2_per_s": 0.82, "isochoric_heat_capacity_MJ_per_m3_K": 1.37, "heat_carriers": {"median_free_path_nm": 14, "median_speed_km_per_s": 1.5, "median_lifetime_ps": 8.6, "percent_of_heat_capacity_that_carries_half_the_heat": 1.5}, "heat_carriers_along_the_best_direction": {"median_speed_km_per_s": 1.2, "median_lifetime_ps": 6.4, "percent_of_heat_capacity_that_carries_half_the_heat": 1.8}, "heat_carriers_along_the_worst_direction": {"median_speed_km_per_s": 0.89, "median_lifetime_ps": 9.0, "percent_of_heat_capacity_that_carries_half_the_heat": 0.57}, "frequency_below_which_heat_is_carried_cm-1": {"50%": 26, "90%": 73}, "percent_of_heat_by_frequency_cm-1": {"0 to 10": 9, "10 to 20": 33, "20 to 30": 16, "30 to 40": 12, "40 to 50": 7, "50 to 60": 6, "60 to 70": 6, "70 to 80": 4, "80 to 90": 2, "90 to 100": 1, "over 100": 5}, "percent_of_heat_by_branch": {"1": 25, "2": 29, "3": 16, "4": 5, "5": 3, "6": 3, "7 to 24": 18}, "modes_that_carry_the_most_heat": [{"branch": 2, "at": "q = (0, 1/11, 0)", "equivalent_wavevectors": 2, "frequency_cm-1": 8, "speed_km_per_s": 2.8, "lifetime_ps": 96, "percent_of_heat": 3.4}, {"branch": 3, "at": "q = (1/17, 0, 0)", "equivalent_wavevectors": 2, "frequency_cm-1": 15, "speed_km_per_s": 2.9, "lifetime_ps": 33, "percent_of_heat": 1.4}, {"branch": 3, "at": "q = (1/17, 1/11, 0)", "equivalent_wavevectors": 2, "frequency_cm-1": 16, "speed_km_per_s": 2.6, "lifetime_ps": 33, "percent_of_heat": 1.0}, {"branch": 2, "at": "q = (1/17, 1/11, 1/7)", "equivalent_wavevectors": 2, "frequency_cm-1": 13, "speed_km_per_s": 2.1, "lifetime_ps": 39, "percent_of_heat": 0.9}, {"branch": 3, "at": "q = (1/17, 1/11, 1/7)", "equivalent_wavevectors": 2, "frequency_cm-1": 18, "speed_km_per_s": 2.5, "lifetime_ps": 28, "percent_of_heat": 0.9}, {"branch": 3, "at": "q = (0, 0, 1/7)", "equivalent_wavevectors": 2, "frequency_cm-1": 18, "speed_km_per_s": 2.7, "lifetime_ps": 21, "percent_of_heat": 0.8}, {"branch": 3, "at": "q = (0, 1/11, 0)", "equivalent_wavevectors": 2, "frequency_cm-1": 13, "speed_km_per_s": 2.6, "lifetime_ps": 26, "percent_of_heat": 0.8}, {"branch": 1, "at": "q = (1/17, 0, 0)", "equivalent_wavevectors": 2, "frequency_cm-1": 4, "speed_km_per_s": 1.5, "lifetime_ps": 71, "percent_of_heat": 0.8}], "heat_capacity_weighted_anharmonic_linewidth_percent_of_frequency": 2.2, "cubic_forces_at_classical_thermal_displacements_percent_of_harmonic": 20, "four_phonon_percent_of_heat_carrying_phonons_scattering": 12, "tunnelling_percent_of_conductivity": 5}, "structure": {"cell": {"a": 4.08, "b": 6.962, "c": 8.953, "alpha": 69.69, "beta": 78.94, "gamma": 77.81}, "sites": [["In", "1a", 0, 0, 0], ["In", "1a", 0.4384, 0.7102, 0.3878], ["Se", "1a", 0.03, 0.6368, 0.2178], ["Se", "1a", 0.0359, 0.0206, 0.7051], ["Se", "1a", 0.2864, 0.4695, 0.6763], ["Se", "1a", 0.3289, 0.1021, 0.3473], ["Se", "1a", 0.3964, 0.2156, 0.0603], ["Se", "1a", 0.8138, 0.7211, 0.724]], "relaxed_in": "r²SCAN+rVV10", "starting_structure": "a calculated one from the Alexandria database"}, "ground_state": {"method": "r²SCAN+rVV10", "program": "dft", "energy_above_hull_meV_per_atom": 63, "magnetic_order": "none"}, "notes_on_the_results": {"notes": ["The direction of the lowest principal value lies 14° from b.", "The conductivity would be 16% higher without four-phonon scattering, and 9% lower in the relaxation-time approximation.", "Our own correction for the longest sound waves, which phono3py's mesh samples poorly, gives 8% of the conductivity.", "The grains' walls are taken to scatter every phonon. The conductivity in grains includes 0.06 W/(m K) of tunnelling, which was calculated again with the walls' scattering added to the modes' widths. The values by axis within one grain include tunnelling.", "Tunnelling isn't calculated again for the mean values without four-phonon scattering and with one isotope of each element, but is held at 0.06 W/(m K).", "By the fitted force constants, the lowest optical mode at Γ is 36 cm⁻¹, with 81% of its kinetic energy on Se (19% on Se6 and 18% on Se2) and 19% on In (17% on In2); and the lowest mode of the waves that double the cell, at q = (0, 1/2, 0), is 5 cm⁻¹, moving the atoms mostly along a, with 54% of its kinetic energy on Se (17% on Se1 and 14% on Se5) and 46% on In (26% on In2 and 19% on In1). Under 40 cm⁻¹ the fit can be off by tens of cm⁻¹, and can hide a weak instability. A mode can be low because its atoms are heavy, so these shares needn't show which atom is held most loosely.", "In its harmonic spectrum, by frozen waves, a mode at Γ or on the zone's boundary is too soft, beside the calculation's noise, to be sure of its frequency or that it's real.", "The remaining notes are on the crystal's structure and ground state.", "At its size, the gap in r²SCAN+rVV10 is typically 20 to 40% too narrow, by our tests, and can be under half the real one."]}, "run_times": {"this_property": ["Drawing of randomly displaced supercells: 2 s on 4 vCPUs (Intel Xeon).", "r²SCAN+rVV10 single point, 228 runs: from 9 s (24 atoms, 12 k-points) to 44 s (40 atoms, 24 k-points) on 16 vCPUs (AMD EPYC), summing to 58 min.", "r²SCAN+rVV10 single point, 72 runs (24 atoms): from 12 s (2×2×2 k-mesh) to 37 s (8 k-points) on 4 vCPUs, summing to 31 min.", "r²SCAN DFPT permittivity and Born charges with their ground state (8 atoms, 112 k-points, further k-points of its own for the field's response): 7 s on one H100 GPU.", "phono3py and FourPhonon, phonon Boltzmann transport with three-phonon scattering and randomly sampled four-phonon processes, after a fit of force constants to given forces (8 atoms, 1,309 three-phonon q-points): 14 min on 16 vCPUs (AMD EPYC).", "Together these used 21 vCPU-hours and 7 s of an H100."]}}